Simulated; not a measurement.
{"subject": "BAs with Si on 3.12% of the As sites (1.1×10²¹ cm⁻³)", "series": ["Dopants on 3.12% of the As sites of BAs (1.1×10²¹ cm⁻³)", "Si on As in BAs"], "host": {"name": "BAs", "space_group": "F-43m", "conventional_vectors_ang": {"a": [4.784, 0.0, 0.0], "b": [0.0, 4.784, 0.0], "c": [0.0, 0.0, 4.784]}, "about": "Its lattice was relaxed beforehand in our DFT code, with r²SCAN.", "conduction_edge_at": "0.80 of the way from Γ to X", "valence_edge_at": "Γ"}, "cell": {"about": "One neutral dopant in a periodic cell with the undoped lattice, so the dopants form an ordered array, all of them substitutional, with no pairs, clusters or compensating defects. It doesn't show whether so much can be dissolved, or how much of it would be active in a real sample. In particular, one neutral dopant can't form a negative DX centre by taking another's electron.", "formula": "B32As31Si", "nearest_dopants_apart_ang": 9.6, "vectors_ang": [[9.569, 0.0, 0.0], [0.0, 9.569, 0.0], [0.0, 0.0, 9.569]]}, "structure": {"method": "r²SCAN in VASP 6.6.1 (our patched build), on a k-mesh of 3×3×3, through Γ, with our own optimiser. PBEsol first relaxed 6 starts with no symmetry in a cell of 64 atoms: the dopant on its site, with its neighbours moved out or in, with a bond broken in either of two ways, and shaken. r²SCAN then relaxed the lowest few there, each with the symmetry that it nearly had, and the best once more with no symmetry and a bond stretched. A form with less symmetry is taken only if it's lower by about 0.03 eV. In r²SCAN, a dopant whose valence differs from the replaced atom's began with a moment, and unless one is given lost it, or was lower without it. A hybrid's own relaxation, which wasn't run, might trap a carrier that this leaves free.", "site": "As site, beside 4 B", "point_group": "-43m", "keeps_the_site's_symmetry": true, "dopant's_move_ang": 0.0, "bonds_ang": ["B 2.036", "B 2.036", "B 2.036", "B 2.036"], "the_replaced_atom's_bonds_ang": ["B 2.072", "B 2.072", "B 2.072", "B 2.072"], "atoms_near_the_dopant_ang": ["Si 0.000 0.000 0.000", "B 1.175 -1.175 1.175", "B 1.175 1.175 -1.175", "B -1.175 -1.175 -1.175", "B -1.175 1.175 1.175", "As -0.008 2.383 2.383", "As 0.008 2.383 -2.383", "As 0.008 -2.383 2.383", "As -0.008 -2.383 -2.383", "As 2.383 -0.008 2.383", "As 2.383 0.008 -2.383", "As 2.383 2.383 -0.008", "As 2.383 -2.383 0.008", "As -2.383 0.008 2.383", "As -2.383 -0.008 -2.383", "As -2.383 2.383 0.008", "As -2.383 -2.383 -0.008", "B 1.196 -1.196 -3.584", "B 1.196 1.196 3.584", "B 1.196 3.584 1.196", "B 1.196 -3.584 -1.196", "B 3.584 -1.196 -1.196", "B 3.584 1.196 1.196", "B -3.584 -1.196 1.196", "B -3.584 1.196 -1.196", "B -1.196 -1.196 3.584", "B -1.196 1.196 -3.584", "B -1.196 3.584 -1.196", "B -1.196 -3.584 1.196"]}, "lattice_strain": {"method": "r²SCAN in VASP 6.6.1 (our patched build): the doped cell's stress, less the undoped cell's and corrected for the plane waves' cutoff and the forces left on its atoms, over the host's stiffness. This is the strain that would free the cell, to first order, averaged over the dopant's orientations. It includes the free carriers' own effect. The bands below are at the undoped lattice, and the gap's further change is the undoped host's under this strain, in r²SCAN.", "known_error": "Against measured lattices, for 17 dopants in Si, Ge, diamond, GaAs, GaSb and two oxides, the median error in the strain over the dopants' density was 0.25 Å³, or 9%, with every sign right, which passed our check. In those oxides, Nb's in SrTiO₃ was 1% too large, and Sn's in In₂O₃ 37% too small. It has no layered host.", "mean_linear_strain_percent": -0.082, "linear_strain_over_the_dopants'_density_ang3": -0.72, "gap's_further_change_eV": -0.003}, "bands": {"method": "Each method is a self-consistent run in VASP 6.6.1 (our patched build) on the structure above, with a Gaussian smearing of 0.08 eV and no spin–orbit coupling. Our own script unfolds its orbitals by projecting them on the host's Bloch states. A doped cell's band edge is where most of the weight of the host's edge state has gone, so the dopant's own states may lie in the gap beyond it. Where the dopant splits degenerate states, an edge or valley is the mean of those that fold onto one k-point of the cell. Changes are from the same cell with no dopant, and an edge's own shift is against the mean potential at the cores of the host's atoms beyond the dopant's neighbours. A share on an atom is that of the weight within all the atoms' spheres. Carriers count as free where over half of their orbital (or 35%, if that gives a whole number of them) lies on the host's few states nearest the edge, or nearly all on its nearest dozen, and the edge itself holds some. Two filled orbitals that share one such state evenly count as one. The plane waves reach 330 eV, with the PAW files As_GW, B_GW and Si_GW. The undoped host's Fermi surface for that many carriers comes from fine k-meshes of its primitive cell, in the same method, at 0 K, and gives the rigid bands' values. The unfolded band's shift and slope at 4 pairs of k-points then give the values with the dopant, and those with the same carriers in a uniform background in its place. Those points lie away from the array's Bragg planes, on HSE06's surface for the nearest of 0.5, 1, 2 or 3 carriers in the cell. An ordered array also slows an orbital just by mixing in the host's states that it folds nearby, as a random alloy wouldn't. So the slope is divided by that which the same mixture of up to 14 of the nearest would have in the rigid bands. The Fermi level and the edges keep the array's repulsion between those states, except among nearly level ones, whose mean is taken. The optical mass is ne²/ε₀ωp², with ωp unscreened, so a measured plasma edge lies lower by about √ε∞. It has no enhancement by phonons. None of these functionals has the carriers' dynamical screening, which narrows a real doped crystal's gap, and only the hybrid has part of their exchange. The array folds host states near the valence edge onto each other, and the dopant's self-consistent potential mixes them. The scattering potential is the root-mean-square matrix element between those that first become nearly level, about 0.48 eV from the edge and 0.66 Å⁻¹ apart, times the cell's volume. Where a second band is nearly level at the same wavevector, the mean includes the element with it too, which may be zero by symmetry. In the Born approximation the rate of scattering between them goes as its square. It isn't a mobility, and says nothing of scattering between other states. It's left out where the dopant mixes them strongly with further levels.", "known_error": "The masses missed our check against measured plasma energies: for 10 pairs of host and dopant, HSE06's median error was 32%, and the meta-GGAs' 19 to 34%. In HSE06, Mo in In₂O₃ got no mass, and counts as a miss. P in Ge was within 1%, Sn in In₂O₃ about 10% too light, C in GaAs 45% too heavy, and Nb in SrTiO₃ 65% too light. Two labs' masses for Al in ZnO themselves differ by a factor of 1.8. The rise of the absorption edge, or of the Fermi level over the valence edge, missed our check: for 10 donors in oxides and GaN, HSE06's was always above the measured one, by a median of 0.24 eV, or 82%, and the meta-GGAs' by 0.23 to 0.29 eV. It had the right order in 39 of the 41 pairs of one lab's samples that differ by over 0.05 eV. The gap's narrowing by carriers missed our check: for Si in β-Ga₂O₃ and Zn in GaAs, HSE06 gave only about 12% of that inferred from measurements, and the meta-GGAs about 5%. In our tests on F in ZnO and Al in Si, a cutoff of 620 eV with finer grids moved the meta-GGAs' change of gap, Fermi level and mass by at most 1%. For Al in 54 atoms of Si, a finer k-mesh moved HSE06's by 3%, 1% and under 1%. The array's shape matters. For 147 dopants in two shapes of cell, scaled to one concentration, r²SCAN's change of gap differed by a median of 0.012 eV (28% of it), and for one in ten by over 0.04 eV, or more than its own size. Between two shapes of cell, for 120 donors and acceptors in r²SCAN, the dopant's effect on the Fermi level differed by a median of 0.006 eV (2% of its depth), and for one in ten by over 0.04 eV (9%). Its effect on the mass differed by under 4% of the mass for nine in ten.", "HSE06, a screened hybrid": {"k_mesh": "2×2×2, shifted off Γ", "spin": "It was run without spin.", "outcome": "Each dopant gives 1 free hole to the host's valence band, or 1.1×10²¹ cm⁻³.", "undoped_gap_eV": 1.82, "gap_change_eV": -0.083, "conduction_edge": {"shift_eV": 0.067, "weight_kept_percent": 99, "on_the_dopant_percent": 1.0}, "valence_edge": {"shift_eV": 0.15, "weight_kept_percent": 98, "on_the_dopant_percent": 2.5}, "free_holes": {"with_the_dopant": {"fermi_level_below_the_valence_edge_eV": 0.38, "fermi_level_below_the_conduction_edge_eV": 2.117, "optical_mass_in_electron_masses": 0.35, "unscreened_plasma_energy_eV": 2.12}, "undoped_in_a_uniform_background": {"gap_change_eV": -0.014, "fermi_level_below_the_valence_edge_eV": 0.392, "optical_mass_in_electron_masses": 0.345, "unscreened_plasma_energy_eV": 2.13}, "undoped_with_rigid_bands": {"fermi_level_below_the_valence_edge_eV": 0.385, "optical_mass_in_electron_masses": 0.348, "unscreened_plasma_energy_eV": 2.13, "states_at_the_fermi_level_per_eV_cm3": 4.7e+21}}, "band_at_the_fermi_surface": {"slope_over_the_undoped_band's": 0.99, "at_each_pair_of_k_points": [1.0, 0.99, 0.99, 0.99], "with_only_the_seven_nearest_put_down_to_the_array": 0.99, "with_the_array's_own_slowing": 0.98, "weight_kept_percent": 96, "on_the_dopant_percent": 3.0, "mostly_in_its_shell": "p", "on_the_replaced_atom_when_undoped_percent": 1.7}, "scattering_potential_for_holes_eV_ang3": 43.0}, "r²SCAN, a meta-GGA": {"k_mesh": "6×6×6, shifted off Γ", "spin": "It was run without spin.", "outcome": "Each dopant gives 1 free hole to the host's valence band, or 1.1×10²¹ cm⁻³.", "undoped_gap_eV": 1.364, "gap_change_eV": -0.049, "conduction_edge": {"shift_eV": 0.067, "weight_kept_percent": 99, "on_the_dopant_percent": 1.0}, "valence_edge": {"shift_eV": 0.116, "weight_kept_percent": 98, "on_the_dopant_percent": 2.5}, "free_holes": {"with_the_dopant": {"fermi_level_below_the_valence_edge_eV": 0.377, "fermi_level_below_the_conduction_edge_eV": 1.693, "optical_mass_in_electron_masses": 0.349, "unscreened_plasma_energy_eV": 2.12}, "undoped_in_a_uniform_background": {"gap_change_eV": 0.019, "fermi_level_below_the_valence_edge_eV": 0.39, "optical_mass_in_electron_masses": 0.343, "unscreened_plasma_energy_eV": 2.14}, "undoped_with_rigid_bands": {"fermi_level_below_the_valence_edge_eV": 0.391, "optical_mass_in_electron_masses": 0.343, "unscreened_plasma_energy_eV": 2.14, "states_at_the_fermi_level_per_eV_cm3": 4.7e+21}, "rigid_bands'_change_with_spin_orbit_coupling": {"fermi_level's_depth_eV": 0.064, "optical_mass_percent": 10}}, "band_at_the_fermi_surface": {"slope_over_the_undoped_band's": 0.98, "at_each_pair_of_k_points": [0.98, 0.98, 0.98, 0.98], "with_only_the_seven_nearest_put_down_to_the_array": 0.97, "with_the_array's_own_slowing": 0.97, "weight_kept_percent": 96, "on_the_dopant_percent": 3.1, "mostly_in_its_shell": "p", "on_the_replaced_atom_when_undoped_percent": 1.7}, "scattering_potential_for_holes_eV_ang3": 42.0}, "TASK, a meta-GGA made for band gaps": {"k_mesh": "6×6×6, shifted off Γ", "spin": "It was run without spin.", "outcome": "Each dopant gives 1 free hole to the host's valence band, or 1.1×10²¹ cm⁻³.", "undoped_gap_eV": 1.574, "gap_change_eV": -0.056, "conduction_edge": {"shift_eV": 0.065, "weight_kept_percent": 99, "on_the_dopant_percent": 1.0}, "valence_edge": {"shift_eV": 0.121, "weight_kept_percent": 98, "on_the_dopant_percent": 2.5}, "free_holes": {"with_the_dopant": {"fermi_level_below_the_valence_edge_eV": 0.427, "fermi_level_below_the_conduction_edge_eV": 1.945, "optical_mass_in_electron_masses": 0.312, "unscreened_plasma_energy_eV": 2.25}, "undoped_in_a_uniform_background": {"gap_change_eV": 0.02, "fermi_level_below_the_valence_edge_eV": 0.44, "optical_mass_in_electron_masses": 0.308, "unscreened_plasma_energy_eV": 2.26}, "undoped_with_rigid_bands": {"fermi_level_below_the_valence_edge_eV": 0.44, "optical_mass_in_electron_masses": 0.307, "unscreened_plasma_energy_eV": 2.26, "states_at_the_fermi_level_per_eV_cm3": 4.2e+21}}, "band_at_the_fermi_surface": {"slope_over_the_undoped_band's": 0.98, "at_each_pair_of_k_points": [0.99, 0.98, 0.98, 0.98], "with_only_the_seven_nearest_put_down_to_the_array": 0.98, "with_the_array's_own_slowing": 0.97, "weight_kept_percent": 97, "on_the_dopant_percent": 3.1, "mostly_in_its_shell": "p", "on_the_replaced_atom_when_undoped_percent": 1.8}, "scattering_potential_for_holes_eV_ang3": 45.0}, "LAK, a meta-GGA made for gaps and bonding": {"k_mesh": "6×6×6, shifted off Γ", "spin": "It was run without spin.", "outcome": "Each dopant gives 1 free hole to the host's valence band, or 1.1×10²¹ cm⁻³.", "undoped_gap_eV": 1.714, "gap_change_eV": -0.052, "conduction_edge": {"shift_eV": 0.07, "weight_kept_percent": 99, "on_the_dopant_percent": 1.0}, "valence_edge": {"shift_eV": 0.121, "weight_kept_percent": 98, "on_the_dopant_percent": 2.6}, "free_holes": {"with_the_dopant": {"fermi_level_below_the_valence_edge_eV": 0.373, "fermi_level_below_the_conduction_edge_eV": 2.035, "optical_mass_in_electron_masses": 0.359, "unscreened_plasma_energy_eV": 2.09}, "undoped_in_a_uniform_background": {"gap_change_eV": 0.018, "fermi_level_below_the_valence_edge_eV": 0.385, "optical_mass_in_electron_masses": 0.353, "unscreened_plasma_energy_eV": 2.11}, "undoped_with_rigid_bands": {"fermi_level_below_the_valence_edge_eV": 0.386, "optical_mass_in_electron_masses": 0.352, "unscreened_plasma_energy_eV": 2.11, "states_at_the_fermi_level_per_eV_cm3": 4.8e+21}}, "band_at_the_fermi_surface": {"slope_over_the_undoped_band's": 0.98, "at_each_pair_of_k_points": [0.98, 0.98, 0.98, 0.98], "with_only_the_seven_nearest_put_down_to_the_array": 0.97, "with_the_array's_own_slowing": 0.97, "weight_kept_percent": 96, "on_the_dopant_percent": 3.2, "mostly_in_its_shell": "p", "on_the_replaced_atom_when_undoped_percent": 1.7}, "scattering_potential_for_holes_eV_ang3": 43.0}, "agreement": "The methods agree on the number of free carriers. At the undoped lattice the gap narrows in HSE06, r²SCAN, TASK and LAK. Against the rigid bands', the optical mass changes by no more than 8% in HSE06, r²SCAN, TASK and LAK."}, "run_times": ["PBEsol relaxation of a doped cell in VASP, 6 runs (64 atoms): 195 to 304 s each on 8 vCPUs (AMD EPYC, Intel Xeon).", "r²SCAN relaxation of a doped cell in VASP (64 atoms): 311 s on 16 vCPUs (Intel Xeon).", "r²SCAN relaxation of a doped cell in VASP (64 atoms): 565 s on 32 vCPUs (Intel Xeon).", "r²SCAN bands of the doped cell in VASP (64 atoms): 428 s on 16 vCPUs (AMD EPYC).", "r²SCAN stress of the doped cell in VASP (64 atoms): 579 s on 8 vCPUs (AMD EPYC).", "r²SCAN stress of the undoped cell in VASP (64 atoms): 538 s on 8 vCPUs (AMD EPYC).", "r²SCAN bands of the undoped cell in VASP (64 atoms): 411 s on 16 vCPUs (AMD EPYC).", "r²SCAN bands of the undoped cell with carriers in a uniform background in VASP (64 atoms): 583 s on 16 vCPUs (Intel Xeon).", "TASK bands of the doped cell in VASP (64 atoms): 327 s on 16 vCPUs (Intel Xeon).", "TASK bands of the undoped cell in VASP (64 atoms): 309 s on 16 vCPUs (AMD EPYC).", "TASK bands of the undoped cell with carriers in a uniform background in VASP (64 atoms): 250 s on 16 vCPUs (AMD EPYC).", "LAK bands of the doped cell in VASP (64 atoms): 285 s on 16 vCPUs (AMD EPYC).", "LAK bands of the undoped cell in VASP (64 atoms): 286 s on 16 vCPUs (AMD EPYC).", "LAK bands of the undoped cell with carriers in a uniform background in VASP (64 atoms): 563 s on 16 vCPUs (AMD EPYC).", "HSE06 bands of the doped cell in VASP (64 atoms): 722 s on 32 vCPUs (AMD EPYC).", "HSE06 bands of the undoped cell in VASP (64 atoms): 658 s on 32 vCPUs (AMD EPYC).", "HSE06 bands of the undoped cell with carriers in a uniform background in VASP (64 atoms): 806 s on 32 vCPUs (AMD EPYC)."]}